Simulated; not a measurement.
{"formula": "C12H16B2CaO6", "space_group": "P-1", "property": "orbital make-up of the electronic states", "method": {"name": "r²SCAN+rVV10, with Löwdin's projections of the states", "program": "our DFT code", "known_error": "In our tests on 61 crystals, our DFT code and VASP agreed within 0.05 eV on a centre and 1 point on a share nine times in ten, but another choice of orbitals often changes a share by 10 to 60% of itself, and typically moves a centre by 0.1 eV, or by 0.3 for an early metal's d and 0.7 for a metal's p."}, "notes": ["Our DFT code projects the states on free atoms' orbitals, made orthogonal by Löwdin's method, and our own script averages over energy, so counts and shares are approximate.", "A shell's centre is the mean energy of the middle 80% of its filled states, over all its element's atoms, and its marks are the means around their 10% and 90% points. Its count includes its share of the bonds, so a formally empty shell has one too.", "What a shell has below the lowest energy that is counted, as in the 2s bands of N, O and F, is left out, so its count can be short.", "Energies are from the valence-band top, and states are counted down to −12 eV. A shell may have gaps between its marks, so its centre is a mean and needn't be a level. Weight in a distant band can pull a mark far out, and the centre too.", "The shares of the highest filled and the lowest empty state are means over any states that are degenerate with them. Those within 0.3 eV can differ, since a flatter band nearby can outweigh that state.", "The rest of the states lies in shells that aren't named, such as most elements' outer s, or in no orbital, as between the atoms. Most metals' empty p shells aren't projected on, so their neighbours' counts and shares take in part of that weight.", "The empty d shell of Ca is projected on for the shares, and not for the counts.", "The d shell of Ca is wide enough to take in part of the neighbours' states, so its weight in the filled states can be too high.", "The remaining notes are on the crystal's structure and ground state.", "The gap in r²SCAN+rVV10 is typically 20 to 30% too narrow, by our tests."], "caution": "The crystal's structure or ground state is in some doubt; see the notes after the results.", "structure": {"cell": {"a": 5.617, "b": 7.913, "c": 15.107, "alpha": 95.67, "beta": 93.29, "gamma": 91.17}, "sites": [["Ca", "2i", 0.0173, 0.2462, 0.4999], ["H", "2i", 0.021, 0.2517, 1.0005], ["H", "2i", 0.0711, 0.4958, 0.3471], ["H", "2i", 0.0818, 0.7624, 0.7409], ["H", "2i", 0.2265, 0.2396, 0.7318], ["H", "2i", 0.2301, 0.0013, 0.6351], ["H", "2i", 0.2123, 0.4882, 0.1183], ["H", "2i", 0.2522, 0.2034, 0.3196], ["H", "2i", 0.2006, 0.8522, 0.8959], ["H", "2i", 0.2953, 0.3418, 0.8891], ["H", "2i", 0.3245, 0.9421, 0.05], ["H", "2i", 0.3404, 0.5841, 0.2732], ["H", "2i", 0.397, 1.0414, 0.2078], ["H", "2i", 0.4699, 0.7444, 0.5869], ["H", "2i", 0.4076, 0.8044, 0.3873], ["H", "2i", 0.4464, 0.2745, 0.0305], ["H", "2i", 0.4891, 0.3773, 0.5366], ["B", "2i", 0.1373, 0.9721, 0.3555], ["B", "2i", 0.2804, 0.5296, 0.6168], ["C", "2i", 0.0095, 0.7935, 0.0694], ["C", "2i", 0.0901, 0.9109, 0.2515], ["C", "2i", 0.1037, 0.198, 0.7789], ["C", "2i", 0.1443, 0.2566, 0.8684], ["C", "2i", 0.2036, 0.9013, 0.0978], ["C", "2i", 0.2429, 0.9582, 0.1877], ["C", "2i", 0.2359, 0.7045, 0.7709], ["C", "2i", 0.3024, 0.756, 0.8597], ["C", "2i", 0.3608, 0.5823, 0.72], ["C", "2i", 0.3676, 0.4327, 0.1489], ["C", "2i", 0.4386, 0.4843, 0.2376], ["C", "2i", 0.4989, 0.3134, 0.0998], ["O", "2i", 0.0107, 0.5152, 0.5994], ["O", "2i", 0.0916, 0.0115, 0.5957], ["O", "2i", 0.2654, 0.143, 0.372], ["O", "2i", 0.2633, 0.8546, 0.4085], ["O", "2i", 0.3499, 0.6614, 0.5593], ["O", "2i", 0.3694, 0.3641, 0.5804]], "relaxed_in": "r²SCAN+rVV10", "starting_structure": "a measured one from the Crystallography Open Database"}, "values": {"filled_shells": {"H 1s": {"electrons_per_atom": 0.6, "centre_eV": -5.44, "lower_mark_eV": -9.2, "upper_mark_eV": -2.2}, "B 2p": {"electrons_per_atom": 1.3, "centre_eV": -5.23, "lower_mark_eV": -8.2, "upper_mark_eV": -1.4}, "C 2p": {"electrons_per_atom": 2.9, "centre_eV": -3.63, "lower_mark_eV": -8.5, "upper_mark_eV": -0.3}, "O 2p": {"electrons_per_atom": 5.0, "centre_eV": -3.77, "lower_mark_eV": -7.8, "upper_mark_eV": -1.2}}, "shares_within_0.3_eV_of_the_valence_band_top_percent": {"C 2p": 94, "O 2p": 5, "the rest": 1}, "shares_within_0.3_eV_of_the_conduction_band_bottom_percent": {"C 2p": 84, "H 1s": 4, "O 2p": 2, "B 2p": 1, "Ca 3d": 1, "the rest": 9}, "shares_of_the_highest_filled_state_percent": {"C 2p": 97, "O 2p": 2}, "shares_of_the_lowest_empty_state_percent": {"C 2p": 81, "H 1s": 6, "O 2p": 2, "Ca 3d": 1, "B 2p": 1, "the rest": 10}}, "ground_state": {"method": "r²SCAN+rVV10", "program": "our DFT code", "energy_above_hull_meV_per_atom": 151, "magnetic_order": "none"}, "notes_on_the_results": {"notes": ["The remaining notes are on the crystal's structure and ground state.", "The crystal's relaxation moved far from the starting structure.", "Its volume ends 7% smaller than in the measured structure from which it began. The calculation leaves out thermal and zero-point expansion."]}, "run_times": {"this_property": ["Our DFT code, r²SCAN+rVV10 single point with density of states, 2 runs (74 atoms, 60 k-points, 280-point k-mesh for the density of states): 3.1 to 3.4 min each on 16 vCPUs (AMD EPYC).", "Of these, the runs added for the analysis of the shells (methods run: r²SCAN+rVV10) used 54 vCPU-minutes.", "Of these, the runs added for the analysis of the band edges (methods run: r²SCAN+rVV10) used 49 vCPU-minutes.", "A calculation may also rest on runs that weren't added for it."]}}